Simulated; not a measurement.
{"formula": "Mn2Ni9As", "space_group": "P4/mmm", "property": "magnetocrystalline anisotropy and orbital moments", "method": {"name": "r²SCAN with spin–orbit coupling, in the projected form, by second variation, summed by tetrahedra", "program": "dft", "known_error": "On 20 ferromagnetic metals in our tests, given their measured structures and orders, it had the measured easy direction for 16 and the anisotropy constant within a factor of two for 10, but another order can reverse its sign. r²SCAN has no unique form for spins that can tilt. On 60 random magnets with small cells, in the DFT code but with smearing, older PAW data and coarser k-meshes, the spin–orbit part in its multicollinear form, which we trust less, differed from the projected form's by a median of 21%, and had the other sign for 6. In the projected form, second variation came within 10% of self-consistent runs for 56 of the 58 of those that had both."}, "notes": ["The anisotropy field is 2K/M, the magnetic hardness is √(K/μ₀M²), and the bound on the energy product is for a coercivity as large as that field.", "The anisotropy is for 0 K, and includes the dipolar energy. We haven't tested the orbital moments against measurements.", "An element's sites are numbered as they come in the structure.", "The remaining notes are on the crystal's structure and ground state.", "r²SCAN can give a metal moments that are too large, or that the real one lacks, and can choose the wrong order."], "values": {"anisotropy_constant_MJ_per_m3": 0.33, "anisotropy_energy_meV_per_magnetic_atom": 0.027, "easy_axis": "c", "direction_is_clear_of_the_k_point_error": true, "anisotropy_field_T": 0.76, "magnetic_hardness_parameter": 0.59, "bound_on_the_energy_product_kJ_per_m3": 232, "spin_magnetisation_T": 1.08, "orbital_moments_μB": {"spins along c": {"Mn": 0.013, "Ni1": 0.015, "Ni2": 0.038, "Ni3": 0.038, "Ni4": 0.033}, "spins along a": {"Mn": 0.014, "Ni1": 0.027, "Ni2": 0.037, "Ni3": 0.041, "Ni4": 0.027}}}, "structure": {"cell": {"a": 3.554, "c": 10.647}, "sites": [["Mn", "2g", 0, 0, 0.3354], ["Ni", "1c", 0.5, 0.5, 0], ["Ni", "2e", 0, 0.5, 0.5], ["Ni", "2h", 0.5, 0.5, 0.3322], ["Ni", "4i", 0, 0.5, 0.1666], ["As", "1a", 0, 0, 0]], "relaxed_in": "r²SCAN", "starting_structure": "a calculated one from the Alexandria database"}, "ground_state": {"method": "r²SCAN", "program": "dft", "energy_above_hull_meV_per_atom": 14, "magnetic_order": "ferromagnetic"}, "notes_on_the_results": {"notes": ["Spin–orbit coupling is added to the collinear state by second variation. In r²SCAN the spin moments within atomic spheres are Mn 3.55, Ni1 0.44, Ni2 0.76, Ni3 0.79, Ni4 0.57, As 0.03 μB. The magnetic atoms are taken to be those of Mn, Ni2, Ni3 and Ni4.", "The easy axis is c. Spins at right angles to it, along a, cost 0.0274 meV per magnetic atom more, so K = 0.326 MJ/m³, to within about 0.029 from the k-points and how they are summed.", "In meV per magnetic atom, the energy along a less that along c is made of +0.0344 from spin–orbit coupling in second variation with smearing, +0.0027 from removing the smearing and −0.0097 from the dipolar fields between the atoms (without a sample's shape). Half the change in each element's spin–orbit energy is Mn +0.0013, Ni +0.0225, As +0.0102. That splits what two elements cause together equally between them, and would add up to the first part if second order were exact.", "Orbital moments are means over a site's atoms, projected on orthogonalised (Löwdin) atomic orbitals, in second variation, and positive where parallel to the atom's spin.", "The dipolar part is summed over the spin density of the run without spin–orbit coupling. It leaves out each atom's field on itself, taking an atom to be all the points that lie nearest to it.", "In its projected form, r²SCAN sees the spin density only along the direction that is being tested, so a tilt of the spins away from that direction has no exchange field.", "The finest k-mesh has 2,304 points. The directions' energies are summed on it by tetrahedra, which have no smearing but converge more slowly with the k-mesh. The density, the spin and orbital moments and the elements' shares have a Gaussian smearing of 0.1 eV. The PAW data and the cutoff, of 528 eV, are the defaults of the DFT code."]}, "run_times": {"this_property": ["r²SCAN single point (12 atoms, 288 k-points, spin-polarised): 41 s on 4 vCPUs (Intel Xeon).", "NumPy and SciPy, dipolar sum over the spin density: 8 s on 4 vCPUs (Intel Xeon).", "r²SCAN single point with force-theorem magnetic anisotropy, continued from the converged state (12 atoms, 288 k-points, 2,304-point k-mesh for the non-self-consistent bands, spin-polarised): 6.6 min on 4 vCPUs (Intel Xeon).", "Together these used 30 vCPU-minutes."]}}